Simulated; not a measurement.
{"formula": "SrMnBi2", "space_group": "I4/mmm", "property": "dilute substitutional solute", "of": {"solute": "Mo"}, "method": {"name": "r²SCAN+rVV10 supercell, relaxed in a fixed cell and corrected for its strain", "program": "dft", "known_error": "In pure non-magnetic metals, plain r²SCAN missed 22 measured heats of solution by 0.13 eV on average and up to 0.5, 32 changes of volume by 0.6 Å³ and up to 3.8, with transition metals' the worst, and 18 bindings with a vacancy by 0.07 eV and up to 0.2, and all three heats at saturation were 0.3 to 0.7 eV too high; no compound was checked; no magnet was checked in this functional."}, "notes": ["One atom of Mo took the place of one of Mn or Bi or Sr in an antiferromagnetic supercell of 48 atoms that repeats every 10.2 Å, and the atoms were relaxed in the fixed cell. Each of four unlike sites was calculated.", "An element's sites are numbered in the order in which the structure lists them.", "The values leave out spin–orbit coupling.", "The remaining notes are on the crystal's structure and ground state.", "A real form can lie above another if it is made at high pressure or temperature. DFT can also misrank two forms, as r²SCAN puts rutile above anatase, and hcp Co above bcc.", "r²SCAN+rVV10 can give a metal moments that are too large, or that the real one lacks, and can choose the wrong order."], "caution": "Some of these results are doubtful; see the notes after them.", "structure": {"cell": {"a": 4.54, "c": 23.213}, "sites": [["Sr", "4e", 0, 0, 0.1147], ["Mn", "4d", 0, 0.5, 0.25], ["Bi", "4c", 0, 0.5, 0], ["Bi", "4e", 0, 0, 0.3243]], "relaxed_in": "r²SCAN+rVV10", "starting_structure": "a measured one from the Crystallography Open Database"}, "values": {"replaces": "Mn", "heat_of_solution_from_its_element_eV": 1.62, "chemical_potential_of_the_replaced_atom_for_that_heat_from_its_element_eV": -0.19, "heat_of_solution_at_saturation_eV": 1.62, "change_of_volume_Å3_per_solute_atom": -4.6, "solute_moment_μB": 2.5}, "ground_state": {"method": "r²SCAN+rVV10", "program": "dft", "energy_above_hull_meV_per_atom": 12, "magnetic_order": "antiferromagnetic"}, "notes_on_the_results": {"notes": ["Its heat of solution on Mn is 1.62 eV, counted from bcc Mo (space group Im-3m). That is for the growth of the host that favours the solute most, with a chemical potential, counted from the element at 0 K, of −0.19 eV for Mn, in equilibrium with solid SrBi₂ (structure by analogy). The heat would be 2.82 eV on Bi1, 3.14 eV on Sr and 4.47 eV on Bi2, in the growth that favours each. So those differences needn't be site preferences. The Mo prefers the site of Mn to that of Bi1 by 1.49 eV where the host is grown poorest in Mn, the site of Mn to that of Bi1 by 1.01 eV where it is poorest in Bi, and the site of Mn to that of Bi1 by 1.39 eV where it is poorest in Sr. None of the compounds of Mo that were calculated would form first in that growth, so the heat at saturation is the same. The higher the heat at saturation, the less dissolves.", "With the Mo on Mn, relaxing moves the nearest atoms: 4 Bi by 0.07 Å outwards; 4 Mn by 0.15 Å inwards. The Mo stays on the site, and as nearest neighbours has 4 Bi at 2.92 Å and 4 Mn at 3.06 Å. By the cell's stress and the host's bulk modulus, each atom of Mo would shrink the crystal by 4.6 Å³, or 15% of a mean atom's volume. The solute is set against the supercell relaxed without it, which lies 0.03 eV under the undistorted crystal. The Mo has a moment of 2.54 μB. A real solute's may fluctuate or be screened, which this calculation can't show, and its size and heat depend on it. The cell has a net moment of 0.19 μB, against the solute's.", "On Bi1 the Mo would change the volume by −8.7 Å³, has a moment of 3.10 μB, and has 4 Bi at 2.95 to 3.00 Å and 4 Sr at 3.61 Å. On Sr it would change the volume by −13.1 Å³, ends 0.66 Å off the site, has a moment of 2.83 μB, and has 4 Bi at 2.98 Å. On Bi2 it would change the volume by −13.4 Å³, ends 0.77 Å off the site, has a moment of 1.93 μB, and has 4 Mn at 2.66 to 3.07 Å.", "No site between the atoms was calculated. Each cell was relaxed again after the Mo had been pushed 0.3 Å off its place, so that no symmetry could hold it. That lowered the cell's energy by 0.05 eV for the lone Mo on Mn, and the results above are for that form. A lower form may still have been missed. Zero-point motion and the entropy of vibrations are left out.", "The remaining notes are on the crystal's structure and ground state.", "The crystal lies 12 meV per atom above another structure of this formula, one from the Materials Project in space group I4/mmm too but with its atoms arranged differently."]}, "run_times": {"this_property": ["Choice of a supercell: 3 s on 16 vCPUs (AMD EPYC).", "r²SCAN+rVV10 single point, 19 runs (spin-polarised): from 44 s (8 atoms, 720 k-points) to 21 min (48 atoms, 120 k-points) on 16 vCPUs, summing to 1.8 h.", "r²SCAN+rVV10 single point (48 atoms, 120 k-points, spin-polarised): 9.4 min on 32 vCPUs (Intel Xeon).", "r²SCAN+rVV10 relaxation in a fixed cell, 13 runs (48 atoms, 12 k-points, spin-polarised): from 57 s (4 steps) to 18 min (11 steps) on 16 vCPUs, summing to 60 min.", "Together these used 50 vCPU-hours.", "Its runs, timed or not, include those on the perfect crystal, but not any shared ones behind its elements' energies and its competing phases."]}}